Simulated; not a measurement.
{"formula": "Cu2Ag7", "space_group": "I4/mmm", "property": "electric field gradients and quadrupole couplings", "method": {"name": "r²SCAN", "program": "dft", "known_error": "In our tests on 74 crystals, 83 quadrupole couplings of various elements lay typically 10% from the measured ones, and within 25% four times in five, though small ones can be far off."}, "notes": ["The remaining notes are on the crystal's structure and ground state.", "Another structure of this formula, one from OQMD in space group I4/mmm too but with its atoms arranged differently, lies 21 meV per atom below the crystal."], "caution": "Some of these results are doubtful; see the notes after them.", "structure": {"cell": {"a": 2.888, "c": 34.489}, "sites": [["Cu", "4e", 0, 0, 0.1101], ["Ag", "2a", 0, 0, 0], ["Ag", "4e", 0, 0, 0.2202], ["Ag", "4e", 0, 0, 0.3397], ["Ag", "4e", 0, 0, 0.4401]], "relaxed_in": "r²SCAN", "starting_structure": "a calculated one from the Open Quantum Materials Database"}, "values": {"sites": null}, "ground_state": {"method": "r²SCAN", "program": "dft", "energy_above_hull_meV_per_atom": 57, "magnetic_order": "none"}, "notes_on_the_results": {"notes": ["The gradients are for atoms at rest. Vzz is the tensor's principal value of largest size, in 10²¹ V/m², and η its asymmetry. C_Q is the size of eQVzz/h, for ⁶³Cu, which has spin 3/2 and Q = −220 mb (Stone, IAEA, INDC(NDS)-0833, 2021). A site's number counts its element's sites in the structure's order. None is given as a value, since a gradient at Cu didn't settle.", "The gradient at Cu didn't settle, since its Vzz of about 0.00 changes by 0.13 on a coarser mesh of k-points.", "Vzz at other sites: Ag1 −0.46, Ag2 −0.30, Ag3 +0.47, Ag4 +0.41.", "At another element's site that isn't called unsure, a coarser mesh of k-points may change the gradient by up to a quarter, or by 0.04 × 10²¹ V/m² where it is small."]}, "run_times": {"this_property": ["r²SCAN single point with electric field gradients (9 atoms, 3,136 k-points): 20 s on 16 vCPUs (AMD EPYC).", "r²SCAN single point with electric field gradients (9 atoms, 1,296 k-points): 44 s on 4 vCPUs (AMD EPYC).", "Together these used 8.3 vCPU-minutes."]}}